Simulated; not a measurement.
{"formula": "Ta2VSb", "space_group": "Ama2", "property": "Mössbauer parameters", "of": {"nucleus": "121Sb"}, "method": {"name": "r²SCAN", "program": "dft", "known_error": "In our tests its isomer shifts missed 16 measured ones by 0.5 mm/s on average, and its quadrupole couplings missed 83 measured ones of various elements, three of them Sb's, by 10% in the median."}, "notes": ["The parameters are for atoms at rest. Velocities are for the γ ray of 37.13 keV. The coupling is eQVzz, for the ground level's tabulated quadrupole moment Q of −543 mb (Stone, IAEA, INDC(NDS)-0833, 2021).", "The isomer shift is against InSb, from the density at the nucleus by a straight line that is fitted to the measured shifts of 16 sites. In our tests that line put InSb itself at +0.47 mm/s, and not at zero. How well it ranks similar crystals hasn't been tested.", "Spin–orbit coupling is left out, which can move the gradients at and beside Ta and Sb. In our tests it moved some heavy elements' by next to nothing, and Bi's in Bi₂Se₃ by over half.", "Where the asymmetry is near 1, the signs and Vzz's axis say little."], "structure": {"cell": {"a": 5.217, "b": 7.247, "c": 7.291}, "sites": [["Ta", "4a", 0, 0, 0], ["Ta", "4b", 0.25, 0.1233, 0.3671], ["V", "4b", 0.25, 0.3702, 0.1167], ["Sb", "4b", 0.25, 0.2397, 0.7439]], "relaxed_in": "r²SCAN", "starting_structure": "a calculated one from the Open Quantum Materials Database"}, "values": {"sites": {"Sb": {"isomer_shift_mm_per_s": 3.71, "quadrupole_coupling_mm_per_s": 1.1, "Vzz_1e21_V_per_m2": -2.51, "asymmetry": 0.83, "Vzz_axis": "at 69° to its shortest bond (to V)"}}}, "ground_state": {"method": "r²SCAN", "program": "dft", "energy_above_hull_meV_per_atom": 34, "magnetic_order": "none"}, "notes_on_the_results": {"notes": ["By Löwdin's projections, Sb's valence shell holds 1.39 s and 3.60 p electrons, of which the p orbital along the axis of Vzz holds 1.20 electrons, and the two across it 1.20 each on average. These counts move charge from anions to cations, so they compare only between sites with like neighbours, and to about 0.03 electron. In our tests an imbalance of under 0.2 electron followed the gradient poorly. In a few test crystals an s electron was worth about −19 mm/s of shift, and a p electron +1."]}, "run_times": {"this_property": ["r²SCAN single point with electric field gradients, 2 runs (8 atoms): 18 s (1,296 k-points) and 34 s (2,816 k-points) on 16 vCPUs (AMD EPYC).", "r²SCAN single point (8 atoms, 640 k-points): 61 s on 4 vCPUs (AMD EPYC).", "Together these used 18 vCPU-minutes."]}}